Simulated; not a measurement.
{"formula": "Al2BiP", "space_group": "I-42d", "property": "band gap", "method": {"name": "HSE06, without phonons or spin–orbit coupling, but for the values that name the coupling", "program": "dft", "known_error": "In our tests on 56 compounds of Tl, Pb or Bi, HSE06 without spin–orbit coupling missed the measured gap by 0.5 eV on average, and was usually too wide."}, "notes": ["The change that spin–orbit coupling makes to the gap is from HSE06 made self-consistent with it.", "In our tests on 16 gaps under 4 eV, HSE06 with the coupling was 0.2 eV narrower than measured on average, and it can be 1 eV narrower in an ionic crystal."], "values": {"band_gap_eV": 1.45, "gap_type": "direct", "valence_top_at": "Γ", "conduction_bottom_at": "Γ", "least_direct_gap_eV": 1.45, "band_gap_with_spin_orbit_eV": 1.17, "least_direct_gap_with_spin_orbit_eV": 1.17}, "structure": {"cell": {"a": 5.901, "c": 11.65}, "sites": [["Al", "8d", 0.297, 0.25, 0.125], ["Bi", "4a", 0, 0, 0], ["P", "4b", 0, 0, 0.5]], "relaxed_in": "r²SCAN+rVV10", "starting_structure": "a calculated one from the Alexandria database"}, "ground_state": {"method": "r²SCAN+rVV10", "program": "dft", "energy_above_hull_meV_per_atom": 66, "band_gap_eV": 1.15, "band_gap_with_spin_orbit_eV": 0.89, "magnetic_order": "none"}, "run_times": {"this_property": ["HSE06 single point with band energies (8 atoms, 75 k-points, bands at 5 k-points): 17 s on 16 vCPUs (AMD EPYC).", "HSE06 single point (8 atoms, 16 k-points): 6 s on 16 vCPUs (AMD EPYC).", "HSE06+SOC single point (8 atoms, 16 k-points): 20 s on 16 vCPUs (AMD EPYC).", "Together these used 11 vCPU-minutes."]}}